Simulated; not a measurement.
{"fragment": "CH3CHCH", "formula": "C3H5", "face": "IrSi(011)", "about": "Part of a network of reactions for the thermal atomic layer deposition of IrSi on itself. The slab was cut from the crystal at rev-vdW-DF2's lattice (a = 5.556, b = 3.295, c = 6.265 Å), and is 7.4 Å thick, with its lowest 50% of atoms held and Si outermost. In rev-vdW-DF2 it had the lowest surface energy, by only 1 to 3%, of 38 endings of 9 low-index faces that aren't polar, each in its smallest cell, at chemical potentials midway between those of the film's equilibria with its two neighbouring solids. In rev-vdW-DF2's tests of this slab with Cl, CO and an adatom, a finer k-mesh than the energies' moved an energy of adsorption by up to 0.03 eV (1.6%), and more held layers by 0.07 eV (4.1%), where the percentages are of those energies' mean size.", "method": "Plane-wave PAW DFT. rev-vdW-DF2 made the structures and vibrations, from starts that learned potentials proposed, and r²SCAN+rVV10, optB88-vdW and RPBE are single points on those structures. optB88-vdW is close kin to rev-vdW-DF2, so their agreement shows little, and RPBE has no dispersion, so it binds large fragments too weakly. A star marks what is adsorbed. Each fragment is alone in its cell on a clean face, where a film that grows is crowded and rough. Energies are electronic, with no zero-point energy unless they say so. The slab is Ir48Si48, with its lowest 48 atoms held, in a cell of 1.57 nm² by 25 Å, with a dipole correction. Its k-mesh is 2×2 shifted for structures and 2×2 shifted for energies, which are extrapolated from a Gaussian smearing of 0.2 eV. Each energy had a search for lower electronic states. rev-vdW-DF2's also tested for a magnet, and the other methods have spin only where it found one. Free molecules and solids were relaxed in rev-vdW-DF2 too, in cells and meshes of their own, and each method has one cutoff for them and the slab. Atoms count as bonded within 1.22 times the sum of their covalent radii plus 0.1 Å, and hollows of different stacking aren't told apart. Wavenumbers are with the slab held still, so by the reduced mass the stretch of a bond to one of its atoms is too low, by up to about half where that atom is much the lighter.", "search": "The learned potential PET-MAD relaxed 112 starts, which were made by docking it at random sites. It then tried 64 changes to the lowest. Another learned potential relaxed 144 more starts. DFT relaxed 5 of the proposed structures.", "known_errors": ["Against 9 binding energies of H, O and small molecules on Ru, Rh and Ir, derived from measurements, the mean absolute error was 0.33 eV (29% of the mean size) in rev-vdW-DF2, 0.49 (43%) in r²SCAN+rVV10, 0.33 (29%) in optB88-vdW and 0.29 (25%) in RPBE. In rev-vdW-DF2, all of them were too strong. RPBE's error is mostly that of NH₃ and two alkanes, which it binds too weakly or not at all. In rev-vdW-DF2, 7 differences between them of over 0.2 eV (0.61 on average) were 25% off, and 100% had the right sign. So rev-vdW-DF2 missed our pass mark (0.2 eV and 25%, with differences under 50% off and 85% right in sign). Trends between faces are barely tested. No measured case had a halogen, a precursor or a large ligand, or was on Mo or a compound.", "A random 75 early fragments were searched again, about three times as hard and from another seed. In rev-vdW-DF2 that found a state over 0.1 eV lower (3% of a mean formation energy) in 6 of them, by at most 0.8 eV. The larger ones among them had had about 50 to 65 starts on PET-MAD, where later ones have 112."], "first_starts_that_became_something_else_on_PET-MAD": {"CH3CCH* + H*": 1}, "formation_energy_eV": {"reaction": "3 CH4(g) → CH3CHCH* + 3.5 H2(g)", "rev-vdW-DF2": 2.22, "r²SCAN+rVV10": 2.3, "optB88-vdW": 2.31, "RPBE": 3.2, "range": "0.98 eV, 39% of their mean size (0.09 eV without RPBE)", "signs": "agree"}, "in_rev-vdW-DF2": {"bonded": "C to 1 Ir and 1 Si; C to 1 Si", "bonds_to_the_slab_Å": {"C1–Si(s)": [1.87], "C1–Ir(s)": [2.2], "C3–Si(s)": [1.95]}, "own_bonds_Å": {"C1–H2": 1.1, "C1–C3": 1.54, "C3–H4": 1.1, "C3–C5": 1.53, "C5–H6": 1.1, "C5–H7": 1.1, "C5–H8": 1.1}, "bader_charge_e": -1.27, "bader_charges_e": {"C1": -0.81, "H2": 0.04, "C3": -0.54, "H4": 0.01, "C5": 0.03, "H6": -0.0, "H7": -0.0, "H8": 0.0}, "work_function_eV": {"clean": 4.95, "with_it": 4.78}, "d_band_centre_of_the_bonded_atoms_when_clean_eV": -2.14, "largest_move_of_a_slab_atom_Å": 0.3, "poses_and_their_eV_above_it_on_the_structures_mesh": [["C to 1 Ir and 1 Si; C to 1 Si", 0.0], ["C to 1 Si", 0.1]], "structure_Å": "C1 0.00 0.00 1.21; H2 -0.67 0.70 1.73; C3 0.10 -1.40 1.84; H4 -0.84 -1.62 2.36; C5 1.29 -1.60 2.78; H6 1.28 -2.62 3.21; H7 1.25 -0.88 3.61; H8 2.24 -1.47 2.25; Ir(s) -0.76 -0.38 -0.82; Si(s) 1.35 0.71 0.13; Si(s) 0.09 -2.44 0.19"}, "run_times": ["a search for a fragment's poses with the learned potential PET-MAD (104 atoms): 1,184 s on 16 vCPUs (Intel Xeon).", "relaxations with a learned potential, and not DFT (104 atoms): 19 s on one shared H100.", "rev-vdW-DF2 relaxation of a slab, 6 runs (96 to 104 atoms): 55 to 199 s each on 16 vCPUs (AMD EPYC).", "rev-vdW-DF2 single point on a slab, with a search for lower electronic states, 3 runs (96 to 104 atoms): 29 to 720 s each on 16 vCPUs (AMD EPYC, Intel Xeon).", "r²SCAN+rVV10 single point on a slab, with a search for lower electronic states, 2 runs (96 to 104 atoms): 116 to 138 s each on 16 vCPUs (AMD EPYC).", "optB88-vdW single point on a slab, with a search for lower electronic states, 2 runs (96 to 104 atoms): 31 to 71 s each on 16 vCPUs (AMD EPYC).", "RPBE single point on a slab, with a search for lower electronic states, 2 runs (96 to 104 atoms): 21 to 52 s each on 16 vCPUs (AMD EPYC).", "rev-vdW-DF2 force constants of an adsorbate by finite differences in the DFT code, 2 runs (104 atoms): 589 to 957 s each on 16 vCPUs (AMD EPYC, Intel Xeon)."]}